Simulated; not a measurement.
{"formula": "Ba2PtGa7", "space_group": "P-4m2", "property": "orbital make-up of the electronic states", "method": {"name": "r²SCAN, with Löwdin's projections of the states", "program": "our DFT code", "known_error": "In our tests on 61 crystals, our DFT code and VASP agreed within 0.05 eV on a centre and 1 point on a share nine times in ten, but another choice of orbitals often changes a share by 10 to 60% of itself, and typically moves a centre by 0.1 eV, or by 0.3 for an early metal's d and 0.7 for a metal's p."}, "notes": ["Our DFT code projects the states on free atoms' orbitals, made orthogonal by Löwdin's method, and our own script averages over energy, so counts and shares are approximate.", "A shell's centre is the mean energy of the middle 80% of its filled states, over all its element's atoms, and its marks are the means around their 10% and 90% points. Its count includes its share of the bonds, so a formally empty shell has one too.", "Energies are from the Fermi level, and states are counted down to −12 eV, or −17 for Ba 5p, Ga 4s and Ga 4p. A shell may have gaps between its marks, so its centre is a mean and needn't be a level. Weight in a distant band can pull a mark far out, and the centre too.", "Densities of states are of both spins, and are converged to about 5%, except beside narrow peaks and in dips. Those at the Fermi level are averaged over about 0.1 eV, so beside a steep edge they take in its tail.", "The rest of the states lies in shells that aren't named, such as most elements' outer s, or in no orbital, as between the atoms. Most metals' empty p shells aren't projected on, so their neighbours' counts and shares take in part of that weight.", "The empty d shell of Ba is projected on for the shares, and not for the counts.", "The d shell of Ba is wide enough to take in part of the neighbours' states, so its weight at the Fermi level can be too high.", "These states are calculated without spin–orbit coupling, which would split Ba 5p and Pt 5d."], "values": {"filled_shells": {"Ba 5p": {"electrons_per_atom": 5.9, "centre_eV": -13.48, "lower_mark_eV": -13.7, "upper_mark_eV": -12.0}, "Pt 5d": {"electrons_per_atom": 9.1, "centre_eV": -3.07, "lower_mark_eV": -4.4, "upper_mark_eV": -1.6}, "Ga 4s": {"electrons_per_atom": 1.1, "centre_eV": -6.38, "lower_mark_eV": -9.3, "upper_mark_eV": -2.1}, "Ga 4p": {"electrons_per_atom": 2.3, "centre_eV": -3.21, "lower_mark_eV": -8.7, "upper_mark_eV": -0.6}}, "states_at_the_fermi_level_per_eV_per_atom": 0.44, "mean_states_per_eV_per_atom_in_ranges_from_the_fermi_level": {"−1.5 to 0 eV": 0.43, "−0.3 to 0 eV": 0.44, "0 to 0.3 eV": 0.39, "0 to 1.5 eV": 0.3}, "shares_at_the_fermi_level_percent": {"Ga 4p": 53, "Ba 5d": 23, "Pt 5d": 8, "Ga 4s": 8, "the rest": 7}, "states_at_the_fermi_level_per_eV_per_atom_of_its_element": {"Ba 5d": 0.51, "Pt 5d": 0.37, "Ga 4s": 0.05, "Ga 4p": 0.33}}, "structure": {"cell": {"a": 4.53, "c": 10.726}, "sites": [["Ba", "2g", 0, 0.5, 0.2473], ["Pt", "1a", 0, 0, 0], ["Ga", "1b", 0.5, 0.5, 0], ["Ga", "1c", 0.5, 0.5, 0.5], ["Ga", "1d", 0, 0, 0.5], ["Ga", "2g", 0, 0.5, 0.6312], ["Ga", "2g", 0, 0.5, 0.8824]], "relaxed_in": "r²SCAN", "starting_structure": "a calculated one from the Alexandria database"}, "ground_state": {"method": "r²SCAN", "program": "our DFT code", "energy_above_hull_meV_per_atom": 43, "magnetic_order": "none"}, "notes_on_the_results": {"notes": ["Within 1.5 eV of the Fermi level the density of states, per eV and atom and averaged over about 0.1 eV, is highest (0.62) at the lower end of that range. Within 1.5 eV of the Fermi level it is lowest (0.16) at +0.95 eV."]}, "run_times": {"this_property": ["Our DFT code, r²SCAN single point with density of states, 2 runs (10 atoms, 256 k-points, 1,350-point k-mesh for the density of states): 30 to 33 s each on 16 vCPUs (AMD EPYC).", "Of these, the runs added for the analysis of the shells (methods run: r²SCAN) used 8.8 vCPU-minutes.", "Of these, the runs added for the analysis of the Fermi level (methods run: r²SCAN) used 8.0 vCPU-minutes.", "A calculation may also rest on runs that weren't added for it."]}}